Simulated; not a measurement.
{"formula": "CoAuSe2", "space_group": "R-3m", "property": "Seebeck coefficient against doping and temperature", "of": {"carriers": "electrons"}, "method": {"name": "Boltzmann equation at a constant relaxation time, on r²SCAN's bands with spin–orbit coupling", "program": "The DFT code and BoltzTraP2 26.3.1", "known_error": "In our tests on six undoped semimetals at 300 K, it had the wrong sign in four, and missed the measured coefficients by 9 to 177 μV/K. In later tests with the DFT code on ScAs and WSi₂, whose bands overlap by over 1 eV, it had the right signs, and missed their small coefficients by up to 7 μV/K. Our only test on a doped crystal whose bands overlap by over 0.1 eV in r²SCAN was Cu₃SbSe₄, which is really a semiconductor, and there it missed measured coefficients by up to 340 μV/K."}, "notes": ["BoltzTraP2 interpolated the bands from 499 k-points that symmetry leaves distinct, and misses further points near the edges by about 1 meV.", "Each mass is that of one parabolic band with as many electrons and the same conductivity or Seebeck coefficient. Those are of the electrons alone, and count the undoped crystal's own among them.", "The values without an axis are for grains of all orientations side by side.", "While one sign of carrier conducts, the coefficient depends on how the relaxation time changes with energy, and not on its length. The second set of values has scattering in proportion to the density of states, which in doped crystals missed measurements by more, nearly always falling short, and sometimes had the wrong sign. Among undoped semimetals it had the measured sign in CoSi, NbP, NbAs, TaAs and ScAs, but on r²SCAN's bands not in Fe₂VAl.", "Doping only moves the Fermi level in the static crystal's bands, which is crude at 10²¹ per cm³. Phonon drag and polarons are left out, and whether the crystal can be so doped or so heated isn't calculated."], "caution": "Some of these results are doubtful; see the notes after them.", "values": {"net_doping_per_cm3": [1e+18, 1e+19, 1e+20, 1e+21], "seebeck_coefficient_microvolt_per_K": {"300 K": [-67, -68, -76, -50], "600 K": [-87, -89, -104, -96], "900 K": [-95, -97, -112, -127]}, "seebeck_coefficient_with_scattering_by_density_of_states_microvolt_per_K": {"300 K": [-4, -6, -26, -23], "600 K": [-5, -7, -19, -38], "900 K": [-10, -11, -18, -43]}, "seebeck_coefficient_by_axis_microvolt_per_K": {"a": {"300 K": [-59, -61, -70, -50], "600 K": [-75, -78, -95, -97], "900 K": [-81, -83, -100, -128]}, "c": {"300 K": [-78, -79, -84, -50], "600 K": [-103, -105, -116, -94], "900 K": [-115, -117, -128, -124]}}, "conductivity_over_relaxation_time_1e18_per_ohm_m_s": {"300 K": [12, 12, 15, 55], "600 K": [16, 16, 18, 55], "900 K": [22, 22, 24, 55]}, "conductivity_over_relaxation_time_by_axis_1e18_per_ohm_m_s": {"a": {"300 K": [10, 11, 13, 46], "600 K": [14, 14, 16, 46], "900 K": [19, 19, 21, 46]}, "c": {"300 K": [15, 15, 19, 75], "600 K": [20, 20, 23, 73], "900 K": [27, 27, 30, 71]}}, "undoped_seebeck_coefficient_microvolt_per_K": {"300 K": -67, "600 K": -87, "900 K": -95}, "undoped_seebeck_coefficient_with_scattering_by_density_of_states_microvolt_per_K": {"300 K": -3, "600 K": -5, "900 K": -10}, "undoped_seebeck_coefficient_by_axis_microvolt_per_K": {"a": {"300 K": -59, "600 K": -75, "900 K": -81}, "c": {"300 K": -78, "600 K": -103, "900 K": -115}}, "undoped_conductivity_over_relaxation_time_1e18_per_ohm_m_s": {"300 K": 12, "600 K": 16, "900 K": 22}, "undoped_conductivity_over_relaxation_time_by_axis_1e18_per_ohm_m_s": {"a": {"300 K": 10, "600 K": 14, "900 K": 19}, "c": {"300 K": 15, "600 K": 20, "900 K": 27}}, "undoped_carriers_of_each_sign_per_cm3": {"300 K": 1.1e+20, "600 K": 1.7e+20, "900 K": 2.5e+20}, "fermi_level_above_the_conduction_band_bottom_eV": {"300 K": [0.04, 0.04, 0.06, 0.21], "600 K": [0.02, 0.03, 0.05, 0.2], "900 K": [0.01, 0.01, 0.03, 0.17]}, "conductivity_mass_in_electron_masses": {"300 K": [0.46, 0.46, 0.46, 0.51], "600 K": [0.49, 0.49, 0.49, 0.53], "900 K": [0.52, 0.52, 0.53, 0.57]}, "seebeck_mass_in_electron_masses": {"300 K": [1.6, 1.6, 1.6, 1.7], "600 K": [1.7, 1.7, 1.7, 1.9], "900 K": [1.8, 1.8, 1.8, 1.9]}, "highest_power_factor_over_relaxation_time_1e10_W_per_m_K2_s": {"300 K": 14, "600 K": 50, "900 K": 88}, "doping_at_that_power_factor_per_cm3": {"300 K": 9e+20, "600 K": 1e+21, "900 K": 1e+21}, "seebeck_coefficient_at_that_power_factor_microvolt_per_K": {"300 K": -53, "600 K": -96, "900 K": -127}, "with_a_coefficient_of_at_least_100_microvolt_per_K": {"highest_power_factor_over_relaxation_time_1e10_W_per_m_K2_s": {"600 K": 49}, "doping_at_that_power_factor_per_cm3": {"600 K": 9e+20}, "seebeck_coefficient_at_that_power_factor_microvolt_per_K": {"600 K": -100}}, "overlap_of_these_bands_eV": 0.19}, "structure": {"cell": {"a": 3.539, "c": 21.808}, "sites": [["Co", "3a", 0, 0, 0], ["Au", "3b", 0, 0, 0.5], ["Se", "6c", 0, 0, 0.3885]], "relaxed_in": "r²SCAN", "starting_structure": "a calculated one, made by putting other elements into a structure from the Materials Project or the Crystallography Open Database and relaxing it with the learned potential PET-OMat"}, "ground_state": {"method": "r²SCAN", "program": "dft", "energy_above_hull_meV_per_atom": 0, "magnetic_order": "none"}, "notes_on_the_results": {"notes": ["The undoped crystal's own electrons and holes change the coefficient by 10 μV/K or more up to 10²⁰ per cm³ at 300 K, up to 10²⁰ at 600 K and up to 10²¹ at 900 K, and the second set's often at heavier doping and lower temperature too. Those values hang on the overlap, and on giving electrons and holes the same relaxation time. r²SCAN can close a real gap. HSE06 gives these bands a gap of 0.36 eV.", "The bands have an overlap of 0.19 eV, against a gap or overlap of under 0.05 eV without spin–orbit coupling. A narrow gap or an overlap can change much with the method, and these results with it.", "Within 0.3 eV of their bottom, the conduction bands have minima at a point near k = (0, 0.33, 0.87) (6 valleys). Here k is in the reciprocal axes of the conventional cell. Valleys with a barrier of under 15 meV between them count as one.", "If the real crystal has a gap, even HSE06 may leave it too narrow or closed, since the structure was relaxed without one, which can move the bonds that set it.", "The undoped values hang on the overlap, and the coefficient above all on the assumption that electrons and holes have the same relaxation time.", "The highest power factor is sought among the dopings of 10¹⁷ to 10²¹ per cm³ that give the coefficient the carriers' own sign, and leave the Fermi level within 0.5 eV of the overlap. At 600 and 900 K it is still rising at one of those limits. At 300 and 600 K its coefficient is under 100 μV/K in size, so the carriers' own conduction of heat would leave a poor thermoelectric.", "The remaining notes are on the crystal's structure and ground state.", "The ground state's bands, in r²SCAN, touch or overlap only slightly, and that functional can close a real gap.", "Spin–orbit coupling takes the ground state's density of states at the Fermi level from 0.05 to 0.08 per eV per atom."]}, "run_times": {"this_property": ["r²SCAN+SOC single point with band energies, 3 runs (4 atoms, 722 k-points): from 10 s (bands at 66 k-points) to 16 s (bands at 260 k-points) on 16 vCPUs, summing to 42 s.", "BoltzTraP2, band interpolation and Boltzmann transport (4 atoms, 4 bands, 499 irreducible k-points): 6 s on 4 vCPUs (AMD EPYC).", "BoltzTraP2, band interpolation and search for valleys (4 atoms, 4 bands, 499 irreducible k-points): 5 s on 4 vCPUs (AMD EPYC).", "Together these used 12 vCPU-minutes."]}}